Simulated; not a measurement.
{"formula": "Nd2ScSi2", "space_group": "P4/mbm", "property": "electric field gradients and quadrupole couplings", "method": {"name": "r²SCAN", "program": "our DFT code", "known_error": "In our tests on 74 crystals, none a known magnet or with a U, 83 quadrupole couplings lay typically 10% from the measured ones, but small ones can be far off, and in four salts with nearly degenerate d orbitals Fe's Mössbauer splittings were mostly 1.6 to 3 times too large."}, "notes": ["The gradients are for atoms at rest. Vzz is the tensor's principal value of largest size. A coupling is the size of eQVzz/h, for the isotope's tabulated quadrupole moment Q (Stone, IAEA, INDC(NDS)-0833, 2021).", "The gradients are those of the magnetic state, whose order, uneven filling of the orbitals or slight distortion can give a site a gradient or an asymmetry that the structure's symmetry forbids. Where it makes a site's atoms differ, the largest is given. An NQR line leaves out the hyperfine field of that order, which would split it.", "In our tests on five metals of lanthanides with 4f in the core, each relaxed in both codes, our DFT code's and VASP's gradients at atoms other than the lanthanide and Pt differed by up to a quarter, and small ones and their asymmetries by more.", "Any hyperfine field from the 4f moments of Nd is left out.", "The remaining notes are on the crystal's structure and ground state.", "Nd is calculated as trivalent, with its 4f electrons held in the core, so their moment and levels are left out. Its PAW file is pslibrary's, regenerated with an added f projector that was set by agreement with VASP."], "caution": "Some of these results are doubtful; see the notes after them.", "values": {"sites": {"Nd": {"Vzz_1e21_V_per_m2": null}, "Sc": {"Vzz_1e21_V_per_m2": 3.19, "asymmetry": 0.0, "Vzz_axis": "along c", "isotope": "45Sc", "quadrupole_coupling_size_MHz": 17.0, "highest_NQR_line_MHz": 3.63}, "Si": {"Vzz_1e21_V_per_m2": 2.51, "asymmetry": 0.26}}}, "structure": {"cell": {"a": 7.391, "c": 4.428}, "sites": [["Nd", "4g", 0.1773, 0.6773, 0], ["Sc", "2b", 0, 0, 0.5], ["Si", "4h", 0.3822, 0.8822, 0.5]], "relaxed_in": "r²SCAN", "starting_structure": "a calculated one from the Materials Project"}, "ground_state": {"method": "r²SCAN", "program": "our DFT code", "energy_above_hull_meV_per_atom": 0, "magnetic_order_without_4f_moments": "ferromagnetic"}, "notes_on_the_results": {"notes": ["In 10²¹ V/m², Vzz comes out as +9.09 (asymmetry 0.18) at Nd. That isn't given as a value, since the 4f electrons are frozen as a round shell, which leaves out their own gradient.", "At Si, a coarser mesh of k-points may change the gradient by up to a quarter, or by 0.04 × 10²¹ V/m² where it is small.", "The remaining notes are on the crystal's structure and ground state.", "DFT often gives a metal weak moments, outside its 4f shells, that the real one lacks, so this one's may not be real."]}, "run_times": {"this_property": ["Our DFT code, r²SCAN single point with electric field gradients, 2 runs (10 atoms, spin-polarised): 28 s (720 k-points) and 44 s (1,664 k-points) on 16 vCPUs (AMD EPYC)."]}}